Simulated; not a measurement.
{"formula": "CaPdVO5", "space_group": "P-1", "property": "lattice thermal conductivity", "of": {"temperature_K": 600}, "method": {"name": "the phonons' Boltzmann equation with three-phonon, four-phonon and isotope scattering but none by spins, and wave-like tunnelling between branches, on forces from r²SCAN", "program": "The DFT code, phono3py 4.13 and FourPhonon 1.3, with our own scripts for the force constants", "known_error": "In our test of r²SCAN near 300 K on 7 crystals with such strongly damped phonons, it was typically a factor of 1.4 from the measured value, and mostly too low. None of those was a metal or a magnet, or held hydrogen."}, "notes": ["The crystal is taken as perfectly ordered, and any mixing of its elements on one kind of site, as in a solid solution, would usually lower the conductivity, and greatly if their masses differ widely.", "The conductivity is a mean over directions, for the perfect lattice as it is at 0 K, whether or not that survives to this temperature.", "The force constants were fitted to the forces in 70 randomly displaced supercells, without the long-range forces of Born charges, for which the crystal's gap in r²SCAN is too narrow.", "The forces are those of the antiferromagnetic state that was calculated, at 0 K. Heat that the spins carry is left out, and so is their scattering of phonons. That scattering would lower the lattice's part, above all where the spins are disordered. In our test at 300 K, MnF₂, MnO and MnTe, and NiO and Fe₂O₃ with a U, came out at 0.7 to 1.4 times their measured conductivities, but Cr₂O₃ at 3.4 times.", "The strongest bonds set the cubic forces' share, which says little of a loosely held atom.", "The carriers' medians are weighted by the heat that each mode carries, and that of the free path needn't be the product of the other two. These medians follow whichever modes still carry the heat, so more scattering can raise them.", "Branches are counted from the lowest at each wavevector.", "The phonons' mesh has 441 wavevectors, and a listed mode's share of the heat is that of all its equivalent wavevectors together. The modes nearest Γ also stand for the longer waves that the mesh misses, so their shares, and those of the lowest frequencies, depend on the mesh. The four-phonon rates are sampled at random, so the lifetime and share of a mode that is scattered mostly that way can be far off.", "Tunnelling between branches is in the conductivity, and is left out of the shares of the heat and of the medians.", "An element's sites are numbered in the order in which the structure lists them.", "The heat capacity and the diffusivity too are the vibrations' alone.", "Wavevectors q are in the reciprocal axes of the conventional cell.", "The remaining notes are on the crystal's structure and ground state.", "r²SCAN can choose the wrong magnetic order, or give one to a crystal that really has none."], "caution": "Some of these results are doubtful; see the notes after them.", "structure": {"cell": {"a": 5.681, "b": 6.022, "c": 6.915, "alpha": 107.04, "beta": 97.72, "gamma": 111.11}, "sites": [["Ca", "2i", 0.3541, 0.6986, 0.2341], ["Pd", "1a", 0, 0, 0], ["Pd", "1b", 0, 0, 0.5], ["V", "2i", 0.3284, 0.6583, 0.7459], ["O", "2i", 0.0694, 0.6502, 0.852], ["O", "2i", 0.085, 0.9125, 0.2418], ["O", "2i", 0.2862, 0.3588, 0.5925], ["O", "2i", 0.3704, 0.8475, 0.606], ["O", "2i", 0.3992, 0.2428, 0.0451]], "relaxed_in": "r²SCAN", "starting_structure": "a calculated one from the Alexandria database"}, "values": {"conductivity_W_per_m_K": 1.9, "conductivity_by_axis_W_per_m_K": {"a": 1.8, "b": 1.6, "c": 2.3}, "principal_conductivities_W_per_m_K": [1.5, 2.0, 2.3], "isotopically_pure_conductivity_W_per_m_K": 1.9, "conductivity_in_100_nm_grains_W_per_m_K": 1.8, "conductivity_by_axis_within_one_100_nm_grain_W_per_m_K": {"a": 1.6, "b": 1.5, "c": 2.1}, "frequency_below_which_heat_is_carried_in_100_nm_grains_cm-1": {"50%": 78, "90%": 564}, "percent_of_heat_by_the_lowest_three_branches_in_100_nm_grains": 57, "lattice_thermal_diffusivity_mm2_per_s": 0.64, "isochoric_heat_capacity_MJ_per_m3_K": 3.0, "heat_carriers": {"median_free_path_nm": 3.6, "median_speed_km_per_s": 2.9, "median_lifetime_ps": 1.3, "percent_of_heat_capacity_that_carries_half_the_heat": 1.4}, "frequency_below_which_heat_is_carried_cm-1": {"50%": 68, "90%": 539}, "percent_of_heat_by_frequency_cm-1": {"0 to 100": 62, "100 to 200": 17, "200 to 300": 5, "300 to 400": 2, "400 to 500": 2, "500 to 600": 5, "600 to 700": 6, "over 700": 1}, "percent_of_heat_by_branch": {"1": 19, "2": 29, "3": 13, "4": 3, "5": 2, "6": 2, "7 to 48": 32}, "modes_that_carry_the_most_heat": [{"branch": 2, "at": "q = (0, 0, 1/7)", "equivalent_wavevectors": 2, "frequency_cm-1": 25, "speed_km_per_s": 3.9, "lifetime_ps": 21, "percent_of_heat": 3.9}, {"branch": 1, "at": "q = (1/9, 0, 0)", "equivalent_wavevectors": 2, "frequency_cm-1": 20, "speed_km_per_s": 3.1, "lifetime_ps": 20, "percent_of_heat": 2.2}, {"branch": 2, "at": "q = (1/9, −1/7, 0)", "equivalent_wavevectors": 2, "frequency_cm-1": 26, "speed_km_per_s": 3.1, "lifetime_ps": 16, "percent_of_heat": 2.1}, {"branch": 3, "at": "q = (0, 0, 1/7)", "equivalent_wavevectors": 2, "frequency_cm-1": 41, "speed_km_per_s": 5.5, "lifetime_ps": 4.8, "percent_of_heat": 1.8}, {"branch": 3, "at": "q = (1/9, 0, 0)", "equivalent_wavevectors": 2, "frequency_cm-1": 41, "speed_km_per_s": 5.4, "lifetime_ps": 4.7, "percent_of_heat": 1.6}, {"branch": 2, "at": "q = (1/9, 0, 0)", "equivalent_wavevectors": 2, "frequency_cm-1": 24, "speed_km_per_s": 3.3, "lifetime_ps": 12, "percent_of_heat": 1.6}, {"branch": 2, "at": "q = (1/9, 0, −1/7)", "equivalent_wavevectors": 2, "frequency_cm-1": 30, "speed_km_per_s": 3.8, "lifetime_ps": 8.3, "percent_of_heat": 1.5}, {"branch": 2, "at": "q = (0, 1/7, 0)", "equivalent_wavevectors": 2, "frequency_cm-1": 24, "speed_km_per_s": 2.9, "lifetime_ps": 12, "percent_of_heat": 1.4}], "heat_capacity_weighted_anharmonic_linewidth_percent_of_frequency": 6.2, "cubic_forces_at_classical_thermal_displacements_percent_of_harmonic": 22, "four_phonon_percent_of_heat_carrying_phonons_scattering": 24, "tunnelling_percent_of_conductivity": 32}, "ground_state": {"method": "r²SCAN", "program": "dft", "energy_above_hull_meV_per_atom": 82, "magnetic_order": "antiferromagnetic", "kind_of_order_is_decided_in_this_method": false}, "notes_on_the_results": {"notes": ["The direction of the lowest principal value lies 25° from b.", "The conductivity would be 25% higher without four-phonon scattering, and 1% lower in the relaxation-time approximation.", "Our own correction for the longest sound waves, which phono3py's mesh samples poorly, gives 9% of the conductivity.", "The grains' walls are taken to scatter every phonon. The conductivity in grains includes 0.61 W/(m K) of tunnelling, which was calculated again with the walls' scattering added to the modes' widths. The values by axis within one grain include tunnelling.", "Tunnelling isn't calculated again for the mean values without four-phonon scattering and with one isotope of each element, but is held at 0.61 W/(m K).", "By the fitted force constants, the lowest optical mode at Γ is 86 cm⁻¹, with 64% of its kinetic energy on O (31% on O5 and 21% on O1), 25% on V and 11% on Ca; and the lowest mode of the waves that double the cell, at q = (0, 0, 1/2), is 56 cm⁻¹, with 42% of its kinetic energy on O (18% on O1), 24% on V, 20% on Pd (20% on Pd2) and 14% on Ca. A mode can be low because its atoms are heavy, so these shares needn't show which atom is held most loosely.", "At 600 K its phonons are strongly damped. Heat then also shifts their frequencies, which is left out, and can change the value by a third or more.", "A separate calculation of its harmonic spectrum, by frozen waves, found no imaginary mode at its own wavevectors.", "The remaining notes are on the crystal's structure and ground state.", "The crystal's relaxation began in space group C2/c with 16 atoms in the primitive cell, and didn't keep that symmetry.", "Against the structure on which the magnetic orders were first compared, the lowest one's relaxation strains the crystal by up to 6.0% and shifts atoms by up to 0.31 Å.", "Without a U, the gap in r²SCAN of a compound with moments on an open d shell can be several times too narrow."]}, "run_times": {"this_property": ["Drawing of randomly displaced supercells: 4 s on 4 vCPUs (Intel Xeon).", "r²SCAN single point, 73 runs (spin-polarised): from 91 s (96 atoms, 24 k-points) to 29 min (160 atoms, 40 k-points) on 16 vCPUs, summing to 7.4 h.", "r²SCAN single point (160 atoms, 40 k-points, spin-polarised): 12 min on 32 vCPUs (Intel Xeon).", "phono3py and FourPhonon, phonon Boltzmann transport with three-phonon scattering and randomly sampled four-phonon processes, after a fit of force constants to given forces (16 atoms, 441 three-phonon q-points): 10 min on 16 vCPUs (Intel Xeon).", "Together these used 127 vCPU-hours."]}}